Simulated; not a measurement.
{"formula": "La3Mg2Co", "space_group": "Cmmm", "property": "electric field gradients and quadrupole couplings", "method": {"name": "r²SCAN", "program": "dft", "known_error": "In our tests on 74 crystals, 83 quadrupole couplings of various elements lay typically 10% from the measured ones, and within 25% four times in five, though small ones can be far off."}, "notes": ["The gradients are for atoms at rest. Vzz is the tensor's principal value of largest size. A coupling is the size of eQVzz/h, for the isotope's tabulated quadrupole moment Q (Stone, IAEA, INDC(NDS)-0833, 2021). A site's number counts its element's sites in the structure's order.", "The remaining notes are on the crystal's structure and ground state.", "r²SCAN puts the magnetic metals Cr, Fe and Co too low in energy beside many of their compounds, so one that has been made can seem unstable, most of all where that element is among its competing phases."], "caution": "Some of these results are doubtful; see the notes after them.", "structure": {"cell": {"a": 5.396, "b": 17.784, "c": 3.63}, "sites": [["La", "2a", 0, 0, 0], ["La", "4j", 0, 0.3784, 0.5], ["Mg", "4i", 0, 0.2045, 0], ["Co", "2b", 0.5, 0, 0]], "relaxed_in": "r²SCAN", "starting_structure": "a calculated one from the Alexandria database"}, "values": {"sites": {"La1": {"Vzz_1e21_V_per_m2": -12.5, "asymmetry": 0.86, "isotope": "139La", "quadrupole_coupling_size_MHz": 62.2, "highest_NQR_line_MHz": 12.3}, "La2": {"Vzz_1e21_V_per_m2": 10.7, "asymmetry": 0.38, "isotope": "139La", "quadrupole_coupling_size_MHz": 53.5, "highest_NQR_line_MHz": 11.3}, "Mg": {"Vzz_1e21_V_per_m2": 0.97, "asymmetry": 0.78, "isotope": "25Mg", "quadrupole_coupling_size_MHz": 4.68, "highest_NQR_line_MHz": 1.28}, "Co": {"Vzz_1e21_V_per_m2": 4.06, "asymmetry": 0.02, "Vzz_axis": "along a (towards a neighbouring La)", "isotope": "59Co", "quadrupole_coupling_size_MHz": 41.3, "highest_NQR_line_MHz": 8.84}}}, "ground_state": {"method": "r²SCAN", "program": "dft", "energy_above_hull_meV_per_atom": 95, "magnetic_order": "none"}, "notes_on_the_results": {"notes": ["By Löwdin's projections, Co's d orbitals hold 7.99 electrons, and dxy + dx²−y² − (dxz + dyz)/2 − dz² is +0.03, with z along the axis of Vzz. These counts move charge from anions to cations, so they compare only between sites with like neighbours, and to about 0.03 electron. A positive imbalance makes Vzz more positive, but uneven p orbitals, which aren't counted, often outweigh it.", "At La1, La2 and Mg, a coarser mesh of k-points may change the gradient by up to a quarter, or by 0.04 × 10²¹ V/m² where it is small.", "Where the asymmetry is near 1, Vzz's sign and axis say little."]}, "run_times": {"this_property": ["r²SCAN single point with electric field gradients (6 atoms, 2,250 k-points): 22 s on 16 vCPUs (AMD EPYC).", "r²SCAN single point with electric field gradients (6 atoms, 1,080 k-points): 35 s on 4 vCPUs (AMD EPYC).", "r²SCAN single point (6 atoms, 480 k-points, spin-polarised): 1.7 min on 4 vCPUs (AMD EPYC).", "Together these used 15 vCPU-minutes."]}}